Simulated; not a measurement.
{"formula": "Pb4Eu3BiO14", "space_group": "R-3m", "property": "Bader charges", "method": {"name": "r²SCAN, with Bader's analysis of the density", "program": "our DFT code", "known_error": "In our tests on over 100 crystals, our DFT code's and VASP's mean charges of an element differed by 0.01 e in the median, and by about 0.3 e at most, in perchlorates, where our DFT code's match a calculation with all the electrons."}, "notes": ["Sites are numbered by element in the order of the structure's list, and are given only where an element's atoms differ by 0.05 e or more.", "A Bader charge is not an oxidation state: in a salt it's usually smaller, and in an alloy it also counts how the atoms share the space.", "Our own script averages the atoms' charges, and gives any maximum of the density on a bond between two like atoms of a non-metal or metalloid to those atoms.", "The values leave out spin–orbit coupling.", "The remaining notes are on the crystal's structure and ground state.", "r²SCAN puts Eu's filled 4f levels too high, which narrows the gap of a compound of divalent Eu or closes it, and its volume can be 5% too small. It also binds trivalent Eu too weakly, by about 0.6 eV for each Eu atom beyond its usual error, in our test against measurement.", "Beside the open 4f shell of trivalent Ce, Eu or Yb, the gap in r²SCAN usually opens at the 4f levels, and was 4 to 8 times too narrow in our tests on five oxides.", "r²SCAN can choose the wrong magnetic order, or give one to a crystal that really has none."], "caution": "The crystal's structure or ground state is in some doubt; see the notes after the results.", "structure": {"cell": {"a": 7.647, "c": 18.719}, "sites": [["Pb", "3a", 0, 0, 0], ["Pb", "9d", 0.5, 0, 0.5], ["Eu", "9e", 0.5, 0, 0], ["Bi", "3b", 0, 0, 0.5], ["O", "6c", 0, 0, 0.3729], ["O", "18h", 0.145, 0.855, 0.1983], ["O", "18h", 0.1461, 0.8539, 0.948]], "relaxed_in": "r²SCAN", "starting_structure": "a guess, made by putting other elements into another crystal's structure, and relaxing or resizing it with learned potentials"}, "values": {"mean_charges_e": {"Pb": 2.14, "Eu": 2.12, "Bi": 2.0, "O": -1.21}, "charges_of_unlike_sites_e": {"O1": -1.31, "O2": -1.19, "O3": -1.2}, "mean_basin_volumes_Å3": {"Pb": 14.2, "Eu": 15.5, "Bi": 17.7, "O": 13.9}}, "ground_state": {"method": "r²SCAN", "program": "our DFT code", "energy_above_hull_meV_per_atom": 3, "magnetic_order": "ferromagnetic", "kind_of_order_is_decided_in_this_method": false}, "notes_on_the_results": {"notes": ["The remaining notes are on the crystal's structure and ground state.", "Its Eu has a moment of about 6 μB, which marks it as trivalent, or nearly so. The real trivalent ion has no moment in its ground state, since its orbital moment, which is left out here, cancels its spin. r²SCAN also puts its one empty majority-spin 4f level at or just above the Fermi level, which closes any real gap or makes it far too narrow.", "The magnetic order is undecided, since the lowest states are too close to rank with confidence.", "The gap depends on the order: in r²SCAN and on the same k-points, another state, with opposed spins and no net moment, has a gap that is 0.21 eV wider."]}, "run_times": {"this_property": ["Our DFT code, r²SCAN single point with Bader charges (22 atoms, 128 k-points, spin-polarised): 52 s on 16 vCPUs (Intel Xeon)."]}}